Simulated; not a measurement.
{"material": "amorphous Sc₁O₀.₉₁N₀.₃₉ on monolayer WSe₂", "family": "amorphous insulators on monolayer channels", "design": {"channel": "WSe2", "host": "Sc", "guest": null, "share": 0.1, "nitrogen": 0.3}, "what": "one periodic stack of amorphous Sc₁O₀.₉₁N₀.₃₉ and monolayer WSe₂, with two interfaces", "formula": "Sc57W12H8N23O55Se24", "method": "A stack is periodic, with one perfect trigonal prismatic sheet of 12 formula units between the two faces of a film of the insulator. The film was melted and quenched alone by the learned potential PET-MAD, with every mass set to 25 u, and four hydrogens on each face, which extra anions balance (two H₂O in an oxide). Restraints kept it within 21 Å, the anions apart, and each hydrogen on an anion near its face. That potential, with D3's dispersion, laid the sheet on the film and set the stack's height. Then r²SCAN+rVV10 relaxed its atoms for up to about eight steps at Γ, and r²SCAN at one other k-point lined up the sheet and the film's middle by the potentials at their atoms. The insulator's edges are medians over 6 cells of the glass alone, which PET-MAD quenched and r²SCAN relaxed. They are from PBE0 with 1/ε∞ of exact exchange, in one snapshot of PET-MAD's zero-point and 300 K vibrations. The sheet is cut from the 2H crystal, as r²SCAN+rVV10 relaxes that. Its edges are the free sheet's in HSE06, each moved as spin–orbit coupling moves r²SCAN's. The code is our DFT code, but for the crystal, the spin–orbit shifts and the glass's ε∞, which are VASP's.", "check_against_measurements": {"summary": "This method failed its check, against 20 barriers for holes by photoemission on MoS₂ and WS₂ of one or more layers. A change of insulator was 1.31 eV off (root mean square), where 0.5 was allowed and predicting no change gives 1.28. The values were 1.0 eV off, and the worst, one each of TiO₂ and ZnO, 2.5 eV. Three changes of channel on silica were 0.95 eV off, against 0.57. Six conduction edges by internal photoemission were from 0.4 eV too low to 1.4 eV too high. These figures are from before hydrogen was tethered to the anions in the melt. The channel's gap, which the barrier for electrons subtracts, is unchecked, as are the density, the permittivity and the bonds.", "properties": {}}, "caveats": ["The barriers rest on the dipoles of the film's faces, which the potential and the assumed amount of hydrogen set, and the standard errors leave that out. The potential feels no long-range field, and nothing keeps a film unpolarised. So a stack's barriers are for the film's middle, between faces whose own can differ by 2 eV. An insulator that is grown on a sheet may meet it quite differently, and its screening of the sheet's gap isn't included.", "A stack has a gap if r²SCAN gives it over 0.3 eV at its one k-point. The others are averaged in, and the mean is unsound if they are the majority.", "By our own rule, a cell is partly crystallised if its cations' strongest Bragg peak is over half a perfect crystal's. Glassy ones have 0.15 to 0.4 of it, and some lie between.", "The hybrid's gaps of these glasses can miss those of real films by about 2 eV either way. Silica's is 9.9 eV against a measured 8.9 (Afanas'ev and Stesmans, 2000).", "The quick quench leaves defects in some films, such as molecules of water, or silicon with under four anions."], "this_stack": {"electron_barrier_ev": 2.02, "hole_barrier_ev": 0.186, "r2scan_gap_at_one_k_point_ev": 0.972}, "mean_of_all_stacks": {"electron_barrier_ev": 1.882, "hole_barrier_ev": 0.324, "percent_with_a_gap": 100.0}, "partly_crystallised": false, "strongest_bragg_peak_of_the_cations": 0.189, "closest_pair_across_without_hydrogen": {"atoms": "Se–O", "angstrom": 2.82}, "hydrogens_on_no_anion": 0, "quench_ps": 14.4, "structure_from_learned_potential": {"lattice_angstrom": [[11.424, 0.0, 0.0], [-5.712, 9.894, 0.0], [0.0, 0.0, 23.456]], "sites_fractional": [["W", 0.132, 0.65, 0.0613], ["Se", 0.8053, 0.3226, 0.9894], ["Se", 0.8047, 0.3217, 0.1318], ["W", 0.3032, 0.9895, 0.0607], ["Se", 0.9701, 0.6536, 0.9892], ["Se", 0.9693, 0.6555, 0.1325], ["W", 0.1394, 0.1563, 0.06], ["Se", 0.8047, 0.8211, 0.9885], ["Se", 0.8039, 0.8223, 0.1307], ["W", 0.3046, 0.4884, 0.0607], ["Se", 0.9724, 0.1562, 0.9887], ["Se", 0.9725, 0.1565, 0.13], ["W", 0.4706, 0.8187, 0.0605], ["Se", 0.1373, 0.4876, 0.9892], ["Se", 0.137, 0.4866, 0.132], ["W", 0.4716, 0.3241, 0.0611], ["Se", 0.1379, 0.9881, 0.9889], ["Se", 0.1351, 0.9883, 0.1306], ["W", 0.6377, 0.6561, 0.0602], ["Se", 0.3059, 0.3232, 0.9895], ["Se", 0.3047, 0.3222, 0.1318], ["W", 0.8055, 0.988, 0.0591], ["Se", 0.4708, 0.6542, 0.989], ["Se", 0.4712, 0.6549, 0.1319], ["W", 0.6395, 0.1576, 0.0602], ["Se", 0.2997, 0.8154, 0.9928], ["Se", 0.3011, 0.8194, 0.1298], ["W", 0.8056, 0.4889, 0.0609], ["Se", 0.4724, 0.1589, 0.9909], ["Se", 0.4723, 0.1562, 0.1311], ["W", 0.9701, 0.821, 0.0599], ["Se", 0.6396, 0.4894, 0.99], ["Se", 0.6386, 0.4904, 0.1319], ["W", 0.9711, 0.3226, 0.0601], ["Se", 0.6362, 0.9882, 0.9892], ["Se", 0.6388, 0.9888, 0.1291], ["Sc", 0.9873, 0.5448, 0.3155], ["O", 0.6691, 0.3098, 0.6517], ["Sc", 0.7673, 0.004, 0.4282], ["O", 0.3642, 0.6993, 0.8246], ["O", 0.4907, 0.4112, 0.6908], ["Sc", 0.9696, 0.1919, 0.7644], ["Sc", 0.6735, 0.9673, 0.75], ["Sc", 0.9915, 0.7486, 0.6377], ["O", 0.1549, 0.5383, 0.5222], ["N", 0.4203, 0.7675, 0.3431], ["O", 0.2417, 0.5298, 0.6418], ["Sc", 0.8679, 0.7264, 0.3439], ["O", 0.2828, 0.151, 0.3715], ["O", 0.7728, 0.6405, 0.5182], ["N", 0.7842, 0.1932, 0.74], ["O", 0.5877, 0.1146, 0.3209], ["N", 0.7819, 0.6118, 0.6394], ["O", 0.3556, 0.4863, 0.7609], ["Sc", 0.883, 0.9889, 0.3132], ["Sc", 0.8251, 0.8, 0.7856], ["Sc", 0.3718, 0.9756, 0.6378], ["Sc", 0.4893, 0.8765, 0.8587], ["Sc", 0.234, 0.4293, 0.4551], ["Sc", 0.7179, 0.7038, 0.5853], ["O", 0.5619, 0.854, 0.4511], ["Sc", 0.7112, 0.5254, 0.8459], ["O", 0.3929, 0.9816, 0.8915], ["O", 0.697, 0.6329, 0.3912], ["Sc", 0.2822, 0.8113, 0.2887], ["N", 0.6644, 0.6085, 0.7717], ["O", 0.9077, 0.468, 0.3951], ["O", 0.5044, 0.6136, 0.5916], ["O", 0.3141, 0.3283, 0.6031], ["Sc", 0.3213, 0.7908, 0.7477], ["Sc", 0.0709, 0.5977, 0.4597], ["Sc", 0.0337, 0.7197, 0.7787], ["Sc", 0.9609, 0.3355, 0.5407], ["N", 0.6053, 0.3438, 0.4093], ["O", 0.1748, 0.3179, 0.3798], ["Sc", 0.1942, 0.6534, 0.598], ["Sc", 0.2769, 0.2965, 0.3131], ["N", 0.1557, 0.9991, 0.4762], ["O", 0.3174, 0.9404, 0.3565], ["O", 0.5015, 0.4822, 0.8577], ["O", 0.0938, 0.3694, 0.7265], ["O", 0.1682, 0.6134, 0.278], ["Sc", 0.582, 0.4601, 0.3446], ["Sc", 0.5916, 0.1764, 0.7293], ["O", 0.4322, 0.5141, 0.3469], ["Sc", 0.4526, 0.2671, 0.6301], ["O", 0.2262, 0.8987, 0.7843], ["N", 0.9923, 0.8373, 0.7189], ["O", 0.2115, 0.4005, 0.2661], ["Sc", 0.9292, 0.9705, 0.68], ["O", 0.7983, 0.064, 0.2546], ["O", 0.0824, 0.1298, 0.2743], ["Sc", 0.1454, 0.8835, 0.4013], ["N", 0.5166, 0.758, 0.7088], ["O", 0.0409, 0.1766, 0.5764], ["Sc", 0.5171, 0.6572, 0.7948], ["N", 0.2798, 0.9883, 0.2513], ["Sc", 0.4404, 0.444, 0.5373], ["N", 0.8578, 0.984, 0.759], ["N", 0.7803, 0.5087, 0.3055], ["O", 0.7966, 0.4302, 0.8745], ["N", 0.1395, 0.6197, 0.7586], ["O", 0.9345, 0.1189, 0.3787], ["O", 0.8868, 0.831, 0.2718], ["Sc", 0.0261, 0.2708, 0.251], ["N", 0.3255, 0.0826, 0.5829], ["Sc", 0.1994, 0.1538, 0.5499], ["O", 0.8955, 0.9719, 0.4786], ["O", 0.0357, 0.2896, 0.4711], ["Sc", 0.4172, 0.5541, 0.6741], ["Sc", 0.8242, 0.3491, 0.8087], ["Sc", 0.1898, 0.0421, 0.7334], ["N", 0.599, 0.3157, 0.7861], ["Sc", 0.7763, 0.5236, 0.4511], ["O", 0.4544, 0.3086, 0.2898], ["Sc", 0.7255, 0.2974, 0.3563], ["Sc", 0.2773, 0.5582, 0.3276], ["Sc", 0.422, 0.9011, 0.4157], ["O", 0.3877, 0.1138, 0.6989], ["N", 0.297, 0.2915, 0.4843], ["O", 0.9999, 0.5747, 0.6282], ["Sc", 0.1309, 0.3033, 0.6467], ["O", 0.9359, 0.3384, 0.3064], ["Sc", 0.0062, 0.4753, 0.6983], ["N", 0.005, 0.3298, 0.8333], ["Sc", 0.439, 0.3589, 0.7765], ["O", 0.0195, 0.9432, 0.3637], ["O", 0.2382, 0.7911, 0.4518], ["Sc", 0.2806, 0.9398, 0.5184], ["O", 0.7759, 0.0008, 0.646], ["O", 0.2354, 0.8018, 0.6671], ["Sc", 0.404, 0.2045, 0.4435], ["O", 0.9187, 0.8751, 0.5916], ["Sc", 0.6721, 0.2097, 0.4884], ["N", 0.5058, 0.9876, 0.7872], ["N", 0.4624, 0.0666, 0.4693], ["Sc", 0.7681, 0.4629, 0.5853], ["O", 0.2913, 0.1718, 0.7989], ["N", 0.7691, 0.1518, 0.5472], ["N", 0.1014, 0.1416, 0.6968], ["Sc", 0.0964, 0.1216, 0.4218], ["Sc", 0.387, 0.0655, 0.8183], ["Sc", 0.7644, 0.1787, 0.639], ["N", 0.8451, 0.4259, 0.5089], ["O", 0.8988, 0.7132, 0.8371], ["Sc", 0.9808, 0.3139, 0.3926], ["Sc", 0.5955, 0.9428, 0.3023], ["Sc", 0.5695, 0.863, 0.6326], ["O", 0.4588, 0.8749, 0.2383], ["O", 0.8724, 0.5048, 0.7495], ["O", 0.3943, 0.8201, 0.5758], ["O", 0.9577, 0.3268, 0.63], ["Sc", 0.1886, 0.494, 0.7963], ["O", 0.1562, 0.5277, 0.3993], ["Sc", 0.8505, 0.0232, 0.5576], ["Sc", 0.5497, 0.7077, 0.3889], ["Sc", 0.9687, 0.8312, 0.5071], ["O", 0.0646, 0.758, 0.3216], ["Sc", 0.4133, 0.1219, 0.3123], ["O", 0.966, 0.7133, 0.4351], ["N", 0.7059, 0.8851, 0.3546], ["O", 0.663, 0.8463, 0.5581], ["O", 0.4328, 0.5789, 0.474], ["N", 0.6487, 0.8443, 0.8351], ["O", 0.5664, 0.3774, 0.5581], ["Sc", 0.7003, 0.4965, 0.7119], ["O", 0.0953, 0.7789, 0.5543], ["Sc", 0.0892, 0.9459, 0.2762], ["Sc", 0.4821, 0.7417, 0.5216], ["O", 0.5621, 0.0249, 0.661], ["O", 0.7629, 0.1877, 0.4169], ["H", 0.7602, 0.5063, 0.2626], ["H", 0.3068, 0.0191, 0.2103], ["H", 0.7833, 0.0284, 0.2162], ["H", 0.4699, 0.934, 0.207], ["H", 0.3205, 0.9517, 0.9188], ["H", 0.9985, 0.3139, 0.8763], ["H", 0.4462, 0.4443, 0.8913], ["H", 0.7336, 0.9073, 0.8576]]}, "structure_after_r2scan": {"lattice_angstrom": [[11.424, 0.0, 0.0], [-5.712, 9.894, 0.0], [0.0, 0.0, 23.456]], "sites_fractional": [["W", 0.1086, 0.6202, 0.0614], ["Se", 0.7805, 0.2919, 0.9872], ["Se", 0.7798, 0.2897, 0.1311], ["W", 0.2795, 0.9572, 0.0603], ["Se", 0.9458, 0.6219, 0.9882], ["Se", 0.9439, 0.6235, 0.1322], ["W", 0.115, 0.1245, 0.0588], ["Se", 0.7797, 0.7882, 0.987], ["Se", 0.7797, 0.7915, 0.1304], ["W", 0.2795, 0.4566, 0.0608], ["Se", 0.9482, 0.1249, 0.9871], ["Se", 0.9483, 0.1241, 0.129], ["W", 0.445, 0.7884, 0.06], ["Se", 0.1132, 0.4576, 0.9891], ["Se", 0.1104, 0.4533, 0.1323], ["W", 0.4473, 0.2934, 0.0607], ["Se", 0.1137, 0.956, 0.988], ["Se", 0.1109, 0.9566, 0.1303], ["W", 0.6131, 0.6247, 0.0597], ["Se", 0.2817, 0.2928, 0.9885], ["Se", 0.2794, 0.2896, 0.1318], ["W", 0.781, 0.9562, 0.0575], ["Se", 0.445, 0.6223, 0.9886], ["Se", 0.4466, 0.6242, 0.132], ["W", 0.6153, 0.1254, 0.0587], ["Se", 0.274, 0.7846, 0.9914], ["Se", 0.2774, 0.7884, 0.1312], ["W", 0.7803, 0.4568, 0.0599], ["Se", 0.4467, 0.1279, 0.99], ["Se", 0.4504, 0.1263, 0.13], ["W", 0.9454, 0.7892, 0.0593], ["Se", 0.6147, 0.458, 0.989], ["Se", 0.6145, 0.4594, 0.1316], ["W", 0.9452, 0.29, 0.0589], ["Se", 0.6111, 0.9557, 0.9873], ["Se", 0.616, 0.957, 0.1282], ["Sc", 0.9928, 0.5546, 0.3184], ["O", 0.6786, 0.3172, 0.6512], ["Sc", 0.7713, 0.013, 0.4286], ["O", 0.3703, 0.7032, 0.824], ["O", 0.5019, 0.4211, 0.6905], ["Sc", 0.9772, 0.2002, 0.7649], ["Sc", 0.6805, 0.9772, 0.7479], ["Sc", 0.0033, 0.7582, 0.638], ["O", 0.1605, 0.5452, 0.5225], ["N", 0.4241, 0.7762, 0.3404], ["O", 0.25, 0.5359, 0.6408], ["Sc", 0.8718, 0.7359, 0.3445], ["O", 0.2869, 0.1599, 0.3705], ["O", 0.7795, 0.6502, 0.5178], ["N", 0.7951, 0.2061, 0.7394], ["O", 0.5906, 0.1195, 0.3215], ["N", 0.7921, 0.6216, 0.6392], ["O", 0.3647, 0.4912, 0.7602], ["Sc", 0.8865, 0.9986, 0.3138], ["Sc", 0.8349, 0.8116, 0.7896], ["Sc", 0.3824, 0.9849, 0.6379], ["Sc", 0.4971, 0.8778, 0.8576], ["Sc", 0.2411, 0.4381, 0.4548], ["Sc", 0.7267, 0.7129, 0.5853], ["O", 0.5659, 0.8619, 0.4498], ["Sc", 0.72, 0.5296, 0.8428], ["O", 0.3827, 0.9612, 0.8932], ["O", 0.7001, 0.6425, 0.3906], ["Sc", 0.2838, 0.819, 0.2887], ["N", 0.6772, 0.6227, 0.7707], ["O", 0.9099, 0.4739, 0.3963], ["O", 0.5134, 0.6253, 0.5921], ["O", 0.3245, 0.3377, 0.6034], ["Sc", 0.3292, 0.7962, 0.7457], ["Sc", 0.0753, 0.6064, 0.4617], ["Sc", 0.0403, 0.7251, 0.7785], ["Sc", 0.9706, 0.3445, 0.5415], ["N", 0.6091, 0.3512, 0.4091], ["O", 0.1775, 0.3266, 0.3796], ["Sc", 0.2014, 0.6597, 0.5993], ["Sc", 0.2832, 0.3066, 0.3144], ["N", 0.1639, 0.0087, 0.4769], ["O", 0.3197, 0.9494, 0.3562], ["O", 0.5131, 0.4895, 0.8558], ["O", 0.1015, 0.3764, 0.7261], ["O", 0.1701, 0.6213, 0.2773], ["Sc", 0.5871, 0.4683, 0.3449], ["Sc", 0.5987, 0.1856, 0.7302], ["O", 0.4338, 0.5205, 0.3474], ["Sc", 0.4641, 0.2772, 0.6295], ["O", 0.2345, 0.9023, 0.7846], ["N", 0.0019, 0.8472, 0.7201], ["O", 0.2171, 0.4098, 0.2651], ["Sc", 0.9379, 0.9775, 0.6809], ["O", 0.8011, 0.0729, 0.2538], ["O", 0.0871, 0.1397, 0.2752], ["Sc", 0.1491, 0.8898, 0.4028], ["N", 0.5165, 0.7637, 0.7091], ["O", 0.049, 0.185, 0.5766], ["Sc", 0.5265, 0.664, 0.7931], ["N", 0.2825, 0.9991, 0.2512], ["Sc", 0.449, 0.4541, 0.5376], ["N", 0.8638, 0.9928, 0.7596], ["N", 0.7868, 0.5187, 0.3074], ["O", 0.7994, 0.4314, 0.878], ["N", 0.1491, 0.6266, 0.7555], ["O", 0.9377, 0.1278, 0.3789], ["O", 0.8958, 0.8434, 0.2721], ["Sc", 0.0315, 0.28, 0.2541], ["N", 0.3359, 0.092, 0.5828], ["Sc", 0.2089, 0.1633, 0.5512], ["O", 0.9035, 0.9839, 0.4781], ["O", 0.0424, 0.2955, 0.4713], ["Sc", 0.4245, 0.5596, 0.6736], ["Sc", 0.8311, 0.3568, 0.8101], ["Sc", 0.1999, 0.0486, 0.7337], ["N", 0.6151, 0.3332, 0.785], ["Sc", 0.7819, 0.5311, 0.4521], ["O", 0.4606, 0.3178, 0.2898], ["Sc", 0.7297, 0.3032, 0.3572], ["Sc", 0.2803, 0.5662, 0.327], ["Sc", 0.4282, 0.9122, 0.4145], ["O", 0.3977, 0.1235, 0.699], ["N", 0.3033, 0.3009, 0.4843], ["O", 0.0067, 0.5807, 0.6292], ["Sc", 0.1384, 0.3106, 0.6471], ["O", 0.9407, 0.3473, 0.3071], ["Sc", 0.0066, 0.4768, 0.6994], ["N", 0.0145, 0.341, 0.8329], ["Sc", 0.446, 0.3627, 0.7754], ["O", 0.0221, 0.9519, 0.366], ["O", 0.2452, 0.8001, 0.4517], ["Sc", 0.289, 0.9463, 0.5191], ["O", 0.7814, 0.0053, 0.647], ["O", 0.2383, 0.8135, 0.6661], ["Sc", 0.4065, 0.2102, 0.4437], ["O", 0.9267, 0.8839, 0.5916], ["Sc", 0.6785, 0.2188, 0.4902], ["N", 0.5172, 0.9986, 0.7889], ["N", 0.469, 0.0744, 0.4684], ["Sc", 0.7786, 0.4719, 0.5863], ["O", 0.303, 0.1756, 0.8003], ["N", 0.7766, 0.1602, 0.5477], ["N", 0.111, 0.1487, 0.6975], ["Sc", 0.0964, 0.1292, 0.4247], ["Sc", 0.3894, 0.0627, 0.8209], ["Sc", 0.7714, 0.1859, 0.6398], ["N", 0.8557, 0.4363, 0.509], ["O", 0.9081, 0.7192, 0.839], ["Sc", 0.9846, 0.323, 0.3942], ["Sc", 0.5973, 0.9494, 0.3002], ["Sc", 0.5759, 0.8682, 0.6327], ["O", 0.4586, 0.8938, 0.2351], ["O", 0.8818, 0.5174, 0.7528], ["O", 0.4008, 0.8311, 0.576], ["O", 0.9646, 0.3333, 0.6303], ["Sc", 0.1991, 0.5017, 0.7942], ["O", 0.1586, 0.5367, 0.3987], ["Sc", 0.8584, 0.0314, 0.5582], ["Sc", 0.554, 0.7151, 0.3889], ["Sc", 0.9751, 0.8394, 0.5079], ["O", 0.0696, 0.7673, 0.323], ["Sc", 0.4179, 0.1315, 0.3131], ["O", 0.9705, 0.7208, 0.4352], ["N", 0.7084, 0.8937, 0.3538], ["O", 0.6706, 0.8566, 0.5567], ["O", 0.439, 0.5886, 0.4741], ["N", 0.6579, 0.8476, 0.8357], ["O", 0.5767, 0.388, 0.5571], ["Sc", 0.7098, 0.5075, 0.7124], ["O", 0.0997, 0.7837, 0.5529], ["Sc", 0.0961, 0.9591, 0.2815], ["Sc", 0.4896, 0.7528, 0.5212], ["O", 0.5702, 0.0301, 0.6642], ["O", 0.7678, 0.1961, 0.4182], ["H", 0.7695, 0.5179, 0.2643], ["H", 0.3051, 0.0307, 0.2102], ["H", 0.7914, 0.0338, 0.2164], ["H", 0.4634, 0.9689, 0.2142], ["H", 0.2913, 0.8995, 0.9051], ["H", 0.0081, 0.3345, 0.8764], ["H", 0.4557, 0.4488, 0.8885], ["H", 0.7428, 0.9192, 0.856]]}, "definitions": "The barrier for holes is the channel's valence edge less the insulator's, and that for electrons is the insulator's conduction edge less the channel's. By our own rule, the glass's valence edge passes over one filled level for every 20 anions, which in oxides usually puts it 0.2 to 0.7 eV under the highest, and with nitrogen can put it further. Its conduction edge passes over up to as many empty levels that are spread over fewer than ten atoms.", "run_times": ["r²SCAN and HSE06 on the channel in our DFT code, 2 runs (3 to 12 atoms): 24 to 45 s each on 16 vCPUs (AMD EPYC, Intel Xeon).", "melt, quench and vibrations of the glass with PET-MAD, 6 runs (106 atoms): 2,208 to 2,354 s each on 4 vCPUs (AMD EPYC).", "r²SCAN relaxation of the glass in our DFT code, 6 runs (106 atoms): 88 to 335 s each on 16 vCPUs (AMD EPYC, Intel Xeon).", "levels of the glass in our DFT code, once with HSE06 and twice with dielectric-dependent PBE0, 6 runs (106 atoms): 229 to 548 s each on 16 vCPUs (AMD EPYC, Intel Xeon).", "melt and quench of the film with PET-MAD, 16 runs (143 atoms): 2,053 to 2,684 s each on 4 vCPUs (AMD EPYC).", "relaxation of the sheet on the film with PET-MAD and D3, 16 runs (179 atoms): 189 to 720 s each on 4 vCPUs (AMD EPYC).", "r²SCAN+rVV10 relaxation of the stack in our DFT code, 16 runs (179 atoms): 80 to 306 s each on 16 vCPUs (AMD EPYC, Intel Xeon)."]}